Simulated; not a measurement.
{"formula": "MgIrF6", "space_group": "R-3", "property": "magnetocrystalline anisotropy and orbital moments", "method": {"name": "r²SCAN with spin–orbit coupling", "program": "dft", "known_error": "Our tests hardly cover such a crystal, and so don't give its error."}, "notes": ["These values belong to the calculated collinear order, which may well not be the real one, and another order would have others.", "With 4d and 5d ions we have set three insulators against measurements, whose sizes are uncertain by a factor of two or three. For SrRu₂O₆ and NaOsO₃ r²SCAN gave the measured easy axis, but a smaller size, by up to about five times, or fifteen with canting left out. For (NH₄)₂ReF₆, with rubidium standing in for its ammonium, it gave about twice the size that a powder's susceptibility suggests, and the other sign.", "The finest k-mesh has 448 points, with a smearing of 0.05 eV.", "The anisotropy is for 0 K, and includes the dipolar energy.", "The remaining notes are on the crystal's structure and ground state.", "With spin–orbit coupling a gap in r²SCAN is usually too narrow, so it needn't be nearer the real one than the gap without.", "The magnetic orders were compared without spin–orbit coupling, which is strong on Ir, and can change which is lowest.", "r²SCAN can choose the wrong magnetic order, or give one to a crystal that really has none."], "caution": "Some of these results are doubtful; see the notes after them.", "values": {"anisotropy_constant_MJ_per_m3": -25.4, "anisotropy_energy_meV_per_magnetic_atom": -16, "easy_plane_at_right_angles_to": "c", "direction_is_clear_of_the_known_error": null, "spin_magnetisation_T": 0.12}, "structure": {"cell": {"a": 5.025, "c": 13.673}, "sites": [["Mg", "3a", 0, 0, 0], ["Ir", "3b", 0, 0, 0.5], ["F", "18f", 0.0059, 0.3696, 0.2498]], "relaxed_in": "r²SCAN", "starting_structure": "a calculated one, made by putting other elements into a structure from the Materials Project or the Crystallography Open Database and relaxing it with the learned potential PET-OMat"}, "ground_state": {"method": "r²SCAN", "program": "dft", "energy_above_hull_meV_per_atom": 0, "magnetic_order": "ferromagnetic", "kind_of_order_is_decided_in_this_method": false}, "notes_on_the_results": {"notes": ["These values may be far off, even in sign, since it is an insulator whose Ir has 3 of one spin's d orbitals, and 2 of the other's, over 80% full.", "The anisotropy is from self-consistent runs with spin–orbit coupling, since second variation fails for it. In r²SCAN, without the coupling, the spin moments within atomic spheres are Ir 0.52, F 0.04 μB. Without spin–orbit coupling, and on a rough k-mesh, the gap is about 0.5 eV. With the coupling, the narrowest in the self-consistent runs is 0.37 eV.", "The spins come out lying in the plane at right angles to c. Along c they cost 15.78 meV per magnetic atom more, so K = −25.37 MJ/m³.", "No orbital moments are given, since they come from second variation, which fails for this crystal.", "The anisotropy field 2|K|/M would be 545.4 T, but no field, magnetic hardness or energy product is given as a value where μ₀M is under 0.2 T.", "The remaining notes are on the crystal's structure and ground state.", "The magnetic order is undecided, since the lowest states are too close to rank with confidence.", "The gap depends on the order: in r²SCAN and on the same k-points, another state, with opposed spins and no net moment, has a gap that is 0.06 eV wider.", "Without a U, the gap in r²SCAN of a compound with moments on an open d shell can be several times too narrow.", "Spin–orbit coupling takes the ground state's largest spin moment from 0.52 to 0.31 μB."]}, "run_times": {"this_property": ["r²SCAN single point with force-theorem magnetic anisotropy, stopped by an error (8 atoms, 196 k-points, spin-polarised): 11 s on 16 vCPUs (AMD EPYC).", "r²SCAN single point (8 atoms, 196 k-points, spin-polarised): 31 s on 4 vCPUs (Intel Xeon).", "pymatgen, Ewald sums of magnetic dipoles: 1 s on 4 vCPUs (AMD EPYC).", "r²SCAN+SOC single point, 4 runs (8 atoms): from 19 s (196 k-points) to 1.7 min (448 k-points) on 16 vCPUs (AMD EPYC), summing to 3.2 min.", "Together these used 56 vCPU-minutes."]}}